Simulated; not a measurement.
{"formula": "Al3TiN4", "space_group": "Pm-3m", "property": "surface energy and work function", "of": {"face": "(1 0 0)", "terminations": ["AlTiN2, with Al2N2 at 2.05 Å beneath it as cut", "Al2N2, with AlTiN2 at 2.05 Å beneath it as cut"]}, "method": {"name": "r²SCAN on a slab", "program": "dft", "known_error": "In our r²SCAN tests on four faces of Fe and Ni, work functions were 0.25 to 1.0 eV too low, and Fe's mean surface energy matched measurement; other magnets' are untested."}, "notes": ["The slab was started in the crystal's magnetic order, and no other was tried at the face.", "The surface stress is rough: in our test on one face of a metal, it went from 0.8 to 1.9 N/m with the mesh and the thickness.", "The cut breaks 23.7 Al–Ti (2.91 Å), 17.8 Al–N (2.05 Å) and 5.9 Ti–N (2.05 Å) bonds per nm², for the two new faces together.", "The slab's two sides differ, so its energy and stress are their means, and any pair of numbers is in the order of the terminations.", "The slab is bare and stoichiometric. A learned potential (PET-OMat) chose its cut and starting positions, from which r²SCAN relaxed it, with its middle held. A reconstruction may have been missed, and no other thickness was tried."], "caution": "The crystal's structure or ground state is in some doubt; see the notes after the results.", "structure": {"cell": {"a": 4.109}, "sites": [["Al", "3c", 0, 0.5, 0.5], ["Ti", "1a", 0, 0, 0], ["N", "1b", 0.5, 0.5, 0.5], ["N", "3d", 0.5, 0, 0]], "relaxed_in": "r²SCAN", "starting_structure": "an ordered model of a disordered alloy, made by putting other elements into a structure from the Materials Project or the Crystallography Open Database and relaxing it with the learned potential PET-OMat", "slab": {"atoms": 24, "thickness_A": 12.3, "surface_cell": {"a": 4.11, "b": 4.11, "gamma": 90.0}}}, "values": {"mean_surface_energy_J_per_m2": 1.48, "work_function_eV": [1.78, 2.34], "mean_tensile_surface_stress_averaged_over_directions_N_per_m": 5.4, "outer_atoms_move_out_from_slab_middle_A": [{"Al": -0.09, "Ti": -0.01, "N": 0.0}, {"Al": -0.04, "N": {"least": -0.03, "greatest": 0.14}}]}, "ground_state": {"method": "r²SCAN", "program": "dft", "energy_above_hull_meV_per_atom": 293, "magnetic_order": "ferromagnetic", "kind_of_order_is_decided_in_this_method": false}, "notes_on_the_results": {"notes": ["The remaining notes are on the crystal's structure and ground state.", "The magnetic order is undecided, since the lowest states are too close to rank with confidence. DFT often gives a metal weak moments that the real one lacks, so this one's may not be real."]}, "run_times": {"this_property": ["The learned potential PET-OMat, first guess at the structure, which DFT may not use (8 atoms): 7 s on 4 vCPUs (Intel Xeon).", "The learned potential PET-OMat, screening and relaxations of candidate slabs, 3 runs (at most 96 atoms): from 29 s (1 face) to 94 s (7 faces) on 16 vCPUs, summing to 2.6 min.", "r²SCAN relaxation in a fixed cell, 4 runs (spin-polarised, cell with vacuum): from 18 s (24 atoms, 81 k-points, 5 steps) to 2.3 min (48 atoms, 36 k-points, 8 steps) on 16 vCPUs (AMD EPYC), summing to 5.7 min.", "r²SCAN single point, 4 runs (spin-polarised, cell with vacuum): from 20 s (24 atoms, 196 k-points) to 2.5 min (48 atoms, 84 k-points) on 16 vCPUs (AMD EPYC), summing to 6.1 min.", "r²SCAN single point, 6 runs (8 atoms, spin-polarised): from 16 s (3,136 k-points) to 48 s (3,220 k-points) on 4 vCPUs (AMD EPYC), summing to 3.5 min.", "Together these used 4.1 vCPU-hours.", "These runs were for 4 cuts of its faces together."]}}